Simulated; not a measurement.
{"material": "amorphous SiO₂/largely crystalline HfO₂ with an oxide layer of 50% Be and 50% Ra", "family": "dipole layers between amorphous silica and largely crystalline hafnia", "design": {"dopant": "Ra", "codopant": "Be", "share": 50}, "added_cations_1e14_per_cm2": {"Be": 3.63, "Ra": 3.63}, "method": "Learned potentials made this structure. NEP89 quenched the two films, and PET-MAD relaxed them, and then, with every mass set to 25 u, melted the middle of the stack at 5000 K, held it at 3200 K for 4.5 ps, cooled it to 1400 K in 9 ps and then to 100 K, and relaxed it. r²SCAN at 500 eV (PAW, Γ point, dipole correction) then relaxed it for up to 12 steps, towards 0.12 eV/Å. Atoms tagged 0 stayed where the potentials put them, and those tagged 2 moved as one body. The undoped stacks' and crystalline oxides' values were calculated beforehand in the DFT code, with the same PAW files. A threshold shift is the vacuum step of a blank, which is the same stack with a layer of HfO₂, less this stack's.", "check_against_measurements": "This method missed its check: for six elements, differences between mean shifts were 0.32 V off, where 0.25 was allowed and predicting no change gives 0.44. That supports a large change's direction, and not its size. The other quantities are unchecked. No measured shift was compared for Be. No measured shift was compared for Ra.", "limits": "There is no silicon channel, gate metal or fixed charge, and the layer was put at the interface by hand. The potentials have no explicit long-range electrostatics. PET-MAD's energies favour large dipoles more than r²SCAN's do, so it probably exaggerates differences between layers. The slab's free faces can set its gap. The melt's height is fixed by an assumed volume for each oxide, which the added thickness mostly repeats.", "note": "This is one small glass. Its step scatters from glass to glass by 0.6 to 1.2 V, depending on the layer, so only the mean of many is a prediction. A state's shares are as the DFT code divides it among the atoms, and another division would give other shares.", "zero_of_the_shifts": "The blank only adds HfO₂ to HfO₂, which should shift nothing, yet its vacuum step lies 0.26 ± 0.05 V from that of the stack with no layer, for an unknown cause. So the zero of these shifts is unsure by about that much, and those from the blank were mostly more negative than the measured ones.", "threshold_shift_of_all_cells_V": {"mean": -0.628, "standard_error": 0.077, "cells": 128, "mean_from_the_stack_with_no_layer": -0.363}, "r2SCAN": {"vacuum_step_hafnia_less_silica_eV": -0.622, "slab_gap_eV": 3.351, "highest_filled_state_shares": {"O": 0.92, "Si": 0.01, "Hf": 0.0, "Be": 0.06, "Ra": 0.0}, "lowest_empty_state_shares": {"O": 0.4, "Si": 0.0, "Hf": 0.6, "Be": 0.0, "Ra": 0.0}, "threshold_shift_V": -1.073, "largest_force_left_eV_per_angstrom": 0.115, "dopants": {"Be": {"effective_coordination_number": 2.77, "oxygen_bond_angstrom": 1.519, "share_of_its_oxygens_on_Si": 0.67, "share_of_its_oxygens_on_Hf": 0.11}, "Ra": {"effective_coordination_number": 5.92, "oxygen_bond_angstrom": 2.859, "share_of_its_oxygens_on_Si": 0.5, "share_of_its_oxygens_on_Hf": 0.55}}, "Si_O_Si_bridges": 43, "oxygens_on_one_Si": 10, "O_O_bonds": 0}, "structure_from_the_learned_potentials": {"cell_angstrom": [10.5, 10.5, 29.0], "elements": "O O O O O Si Si O O O O O O O Si O O Si O O O Si Si Si Si O O Si O O O Si O Si O O O O O O O Si O O O Si O Si O O Si Si O O Si O Si O O Si Si O O O Si O Si O O Si O Si O O O O Hf Hf O Hf Hf O O O O O O O O Hf O O Hf Hf O Hf O Hf Hf O O O Hf O Hf Hf O Hf O Hf O O O O Hf O Hf Hf O Hf O Hf O Hf O O O O O O O O O O O O O O O Hf Hf Hf O O Be O Be O Ra O O Be Ra Ra O O Be Ra O O", "tags": "0001000011000001111000010111010011111001001001101011111011010011100111102112122122111112222121222111112112221121221212221112111222121122212121121111111111111111", "positions_angstrom": [[8.595, 2.858, 5.284], [7.49, 2.323, 7.594], [4.572, 2.184, 7.879], [5.198, 2.728, 10.298], [8.938, 7.068, 8.536], [7.246, 3.088, 6.185], [4.482, 1.883, 6.29], [7.182, 4.684, 6.468], [7.24, 0.517, 11.24], [4.94, 10.146, 10.032], [0.291, 10.341, 7.949], [3.583, 8.041, 5.832], [9.866, 8.601, 6.243], [5.073, 6.066, 6.396], [10.054, 2.414, 5.886], [10.361, 4.475, 11.741], [0.105, 7.167, 11.657], [3.977, 2.758, 9.267], [2.992, 1.342, 9.596], [5.875, 2.416, 5.605], [7.478, 7.368, 6.434], [3.532, 6.531, 6.436], [8.811, 2.454, 8.516], [5.41, 2.781, 11.896], [6.568, 6.095, 6.971], [8.908, 3.528, 9.713], [2.513, 9.517, 10.749], [5.722, 10.485, 11.445], [2.935, 6.519, 7.957], [3.406, 4.273, 9.663], [10.207, 0.818, 5.548], [3.209, 9.513, 6.42], [1.462, 5.839, 16.151], [9.911, 8.626, 11.712], [0.464, 9.486, 12.548], [1.856, 1.129, 12.04], [8.975, 1.111, 9.385], [2.65, 5.409, 5.623], [6.499, 6.269, 8.592], [4.979, 1.204, 12.296], [4.184, 0.282, 6.044], [2.167, 3.931, 6.164], [1.026, 5.743, 9.714], [8.343, 9.506, 8.061], [10.048, 2.59, 7.496], [7.731, 6.714, 9.59], [7.727, 1.176, 13.811], [9.527, 10.202, 8.958], [4.788, 3.898, 12.825], [0.786, 3.398, 5.46], [2.619, 4.709, 16.163], [1.972, 10.026, 12.257], [9.838, 9.286, 10.24], [7.017, 2.965, 12.078], [10.31, 5.82, 10.841], [2.064, 4.099, 7.798], [3.398, 10.123, 9.503], [3.729, 4.896, 14.992], [1.741, 9.798, 5.824], [9.997, 3.122, 10.896], [8.673, 8.107, 7.267], [3.147, 9.31, 8.022], [8.686, 5.864, 10.58], [6.578, 6.836, 13.222], [6.976, 7.987, 12.229], [3.262, 2.797, 5.759], [2.335, 5.307, 8.869], [6.999, 7.749, 10.594], [5.819, 9.174, 12.396], [7.908, 1.591, 12.308], [8.503, 8.601, 12.523], [0.245, 10.005, 6.359], [4.032, 2.703, 23.649], [5.153, 2.642, 20.052], [5.685, 4.455, 18.316], [1.591, 2.702, 23.71], [9.182, 1.068, 19.547], [2.74, 4.452, 23.284], [9.24, 7.951, 21.695], [1.253, 9.615, 18.05], [0.152, 6.201, 22.185], [9.281, 9.707, 23.645], [5.195, 6.291, 20.042], [8.112, 2.936, 19.253], [2.534, 9.692, 19.798], [5.112, 9.732, 19.981], [0.013, 2.61, 20.044], [9.28, 2.706, 23.648], [6.839, 2.704, 23.702], [2.739, 0.951, 23.283], [6.52, 0.954, 21.884], [10.427, 7.867, 18.003], [7.986, 4.453, 23.277], [4.007, 4.535, 19.54], [1.591, 9.7, 23.708], [0.154, 2.703, 22.179], [9.243, 0.96, 21.692], [1.287, 2.534, 18.069], [3.701, 0.943, 19.586], [6.024, 9.742, 16.107], [2.471, 7.974, 17.945], [6.542, 2.665, 16.301], [2.739, 7.95, 23.285], [0.286, 4.397, 18.15], [1.35, 6.281, 18.152], [5.402, 6.204, 22.175], [6.516, 4.454, 21.886], [7.987, 7.953, 23.277], [5.003, 1.01, 18.022], [6.402, 2.542, 18.224], [3.992, 0.954, 21.698], [2.427, 0.831, 17.919], [6.84, 6.204, 23.701], [4.033, 9.706, 23.655], [9.188, 7.796, 19.542], [3.991, 7.958, 21.698], [3.706, 7.954, 19.608], [7.989, 0.954, 23.275], [1.268, 0.953, 21.894], [0.155, 9.701, 22.178], [10.486, 6.224, 20.058], [9.418, 4.434, 19.604], [2.64, 6.17, 19.801], [5.402, 2.703, 22.176], [0.843, 0.999, 14.475], [7.532, 8.308, 18.571], [10.362, 1.004, 17.908], [1.266, 4.454, 21.898], [1.593, 6.201, 23.716], [4.035, 6.204, 23.652], [10.09, 9.703, 19.907], [6.84, 9.704, 23.703], [2.703, 2.862, 19.457], [1.301, 9.547, 16.094], [9.237, 4.459, 21.693], [3.989, 4.458, 21.695], [9.281, 6.203, 23.657], [6.547, 6.297, 16.277], [1.268, 7.948, 21.896], [6.12, 9.7, 18.051], [5.401, 9.704, 22.18], [6.405, 6.391, 18.184], [8.148, 5.916, 19.123], [6.518, 7.955, 21.886], [1.536, 1.919, 13.487], [2.416, 3.076, 13.627], [1.573, 10.213, 14.779], [7.584, 0.601, 18.438], [8.97, 10.481, 15.529], [9.422, 2.038, 11.955], [5.007, 7.923, 18.007], [3.503, 4.042, 13.688], [4.573, 7.675, 15.137], [7.231, 4.578, 14.477], [3.205, 5.088, 17.676], [0.808, 2.634, 10.154], [1.82, 1.724, 10.653], [4.4, 1.325, 15.319], [2.166, 3.157, 16.399], [2.728, 9.722, 13.651]]}, "structure_after_r2SCAN": {"cell_angstrom": [10.5, 10.5, 29.0], "elements": "O O O O O Si Si O O O O O O O Si O O Si O O O Si Si Si Si O O Si O O O Si O Si O O O O O O O Si O O O Si O Si O O Si Si O O Si O Si O O Si Si O O O Si O Si O O Si O Si O O O O Hf Hf O Hf Hf O O O O O O O O Hf O O Hf Hf O Hf O Hf Hf O O O Hf O Hf Hf O Hf O Hf O O O O Hf O Hf Hf O Hf O Hf O Hf O O O O O O O O O O O O O O O Hf Hf Hf O O Be O Be O Ra O O Be Ra Ra O O Be Ra O O", "tags": "0001000011000001111000010111010011111001001001101011111011010011100111102112122122111112222121222111112112221121221212221112111222121122212121121111111111111111", "positions_angstrom": [[8.595, 2.858, 5.284], [7.49, 2.323, 7.594], [4.572, 2.184, 7.879], [5.34, 2.779, 10.179], [8.938, 7.068, 8.536], [7.246, 3.088, 6.185], [4.482, 1.883, 6.29], [7.182, 4.684, 6.468], [7.343, 0.43, 11.159], [5.009, 10.098, 9.976], [0.291, 10.341, 7.949], [3.583, 8.041, 5.832], [9.866, 8.601, 6.243], [5.073, 6.066, 6.396], [10.054, 2.414, 5.886], [10.392, 4.447, 11.731], [0.132, 7.16, 11.637], [4.027, 2.774, 9.274], [3.078, 1.351, 9.633], [5.875, 2.416, 5.605], [7.478, 7.368, 6.434], [3.532, 6.531, 6.436], [8.811, 2.454, 8.516], [5.58, 2.759, 11.772], [6.568, 6.095, 6.971], [8.977, 3.504, 9.72], [2.559, 9.536, 10.734], [5.817, 10.437, 11.38], [2.935, 6.519, 7.957], [3.429, 4.281, 9.647], [10.207, 0.818, 5.548], [3.209, 9.513, 6.42], [2.245, 5.653, 16.181], [10.002, 8.653, 11.714], [0.572, 9.507, 12.543], [2.039, 1.151, 12.098], [8.975, 1.109, 9.36], [2.65, 5.409, 5.623], [6.499, 6.269, 8.592], [5.104, 1.202, 12.17], [4.184, 0.282, 6.044], [2.167, 3.931, 6.164], [1.022, 5.728, 9.697], [8.343, 9.506, 8.061], [10.048, 2.59, 7.496], [7.743, 6.698, 9.596], [7.774, 1.049, 13.753], [9.527, 10.202, 8.958], [4.968, 3.876, 12.676], [0.786, 3.398, 5.46], [3.342, 4.457, 16.213], [2.098, 10.033, 12.288], [9.899, 9.301, 10.229], [7.183, 2.882, 11.982], [10.323, 5.802, 10.846], [2.064, 4.099, 7.798], [3.452, 10.122, 9.505], [4.432, 4.606, 15.025], [1.741, 9.798, 5.824], [10.069, 3.073, 10.902], [8.673, 8.107, 7.267], [3.147, 9.31, 8.022], [8.708, 5.828, 10.552], [6.72, 6.834, 13.226], [7.072, 7.996, 12.237], [3.262, 2.797, 5.759], [2.335, 5.307, 8.869], [7.047, 7.74, 10.598], [5.898, 9.165, 12.374], [8.004, 1.48, 12.26], [8.587, 8.632, 12.493], [0.245, 10.005, 6.359], [4.825, 2.506, 23.681], [5.936, 2.446, 20.106], [6.456, 4.249, 18.352], [2.383, 2.505, 23.742], [9.955, 0.876, 19.577], [3.532, 4.255, 23.316], [10.033, 7.754, 21.728], [1.975, 9.426, 18.078], [0.944, 6.004, 22.218], [10.073, 9.51, 23.678], [5.974, 6.088, 20.084], [8.907, 2.738, 19.298], [3.306, 9.485, 19.85], [5.889, 9.552, 20.028], [0.804, 2.418, 20.084], [10.073, 2.509, 23.68], [7.631, 2.507, 23.735], [3.532, 0.754, 23.315], [7.312, 0.757, 21.917], [11.188, 7.645, 18.038], [8.778, 4.256, 23.309], [4.796, 4.33, 19.57], [2.383, 9.503, 23.74], [0.946, 2.506, 22.212], [10.035, 0.763, 21.724], [2.055, 2.325, 18.127], [4.482, 0.751, 19.619], [6.732, 9.574, 16.16], [3.222, 7.793, 17.961], [7.486, 2.426, 16.375], [3.532, 7.753, 23.318], [1.058, 4.202, 18.179], [2.122, 6.086, 18.188], [6.194, 6.007, 22.208], [7.308, 4.257, 21.918], [8.779, 7.756, 23.31], [5.766, 0.84, 18.045], [7.199, 2.339, 18.269], [4.785, 0.757, 21.73], [3.169, 0.624, 18.011], [7.632, 6.007, 23.733], [4.825, 9.509, 23.687], [9.952, 7.591, 19.558], [4.784, 7.761, 21.731], [4.463, 7.774, 19.65], [8.782, 0.757, 23.307], [2.06, 0.756, 21.926], [0.948, 9.504, 22.211], [11.266, 6.024, 20.099], [10.197, 4.244, 19.631], [3.418, 5.978, 19.825], [6.194, 2.506, 22.209], [1.331, 0.967, 14.583], [8.279, 8.107, 18.635], [11.1, 0.84, 17.946], [2.058, 4.257, 21.93], [2.385, 6.004, 23.748], [4.828, 6.007, 23.684], [10.878, 9.501, 19.926], [7.633, 9.507, 23.736], [3.49, 2.668, 19.503], [1.986, 9.44, 16.14], [10.03, 4.262, 21.725], [4.781, 4.26, 21.728], [10.073, 6.006, 23.689], [7.174, 6.166, 16.325], [2.06, 7.751, 21.929], [6.873, 9.508, 18.086], [6.194, 9.507, 22.212], [7.167, 6.217, 18.211], [8.961, 5.712, 19.074], [7.31, 7.758, 21.919], [1.892, 1.962, 13.583], [2.556, 3.265, 13.614], [2.081, 10.178, 14.832], [8.344, 0.398, 18.503], [9.44, 10.716, 15.563], [9.53, 1.93, 11.924], [5.748, 7.749, 18.067], [3.821, 3.978, 13.684], [4.92, 7.522, 15.351], [7.48, 4.549, 14.406], [3.95, 4.846, 17.715], [0.888, 2.592, 10.168], [1.925, 1.732, 10.715], [5.323, 1.141, 15.264], [2.892, 2.914, 16.431], [2.969, 9.624, 13.572]]}, "run_times": ["melt and quench of 2 cells with the learned potential PET-MAD, 64 runs (160 atoms): 2,158 to 6,108 s each on 4 vCPUs (AMD EPYC, Intel Xeon).", "r²SCAN relaxation, 128 runs (160 atoms): 242 to 1,417 s each on 16 vCPUs (AMD EPYC, Intel Xeon).", "HSE06 single point, 4 runs (160 atoms): 644 to 973 s each on 16 vCPUs (AMD EPYC, Intel Xeon)."]}